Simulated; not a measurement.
{"formula": "PdPt14Ga", "space_group": "Amm2", "property": "plasma frequency and Fermi velocity", "method": {"name": "r²SCAN", "program": "The DFT code and BoltzTraP2 26.3.1", "known_error": "In our tests on 28 metals, its plasma frequencies missed the measured ones by 13% in the median and were mostly too high, most of all in the magnets Fe and FeSn, at 1.7 and 2.6 times the measured."}, "notes": ["BoltzTraP2 interpolated the bands from 15834 irreducible k-points. The sums over the Fermi surface are at 300 K, without spin–orbit coupling. The plasma frequency is Drude's, unscreened. All electrons are taken to have one mean free path λ, which isn't calculated. Correlations that make electrons heavier are left out."], "values": {"plasma_frequency_eV": 4.55, "rms_fermi_velocity_1e5_m_per_s": 2.79, "resistivity_times_mean_free_path_1e-16_ohm_m2": 7.7, "lowest_plasma_frequency_eV": 2.63, "highest_plasma_frequency_eV": 5.34, "resistivity_times_mean_free_path_along_best_axis_1e-16_ohm_m2": 5.88, "resistivity_times_mean_free_path_along_worst_axis_1e-16_ohm_m2": 16.3}, "structure": {"cell": {"a": 9.241, "b": 5.504, "c": 9.576}, "sites": [["Pd", "2a", 0, 0, 0], ["Pt", "2b", 0.5, 0, 0.182], ["Pt", "2b", 0.5, 0, 0.6803], ["Pt", "4c", 0.2421, 0, 0.3433], ["Pt", "4c", 0.2497, 0, 0.8412], ["Pt", "4d", 0, 0.2482, 0.7504], ["Pt", "4e", 0.5, 0.2497, 0.4312], ["Pt", "8f", 0.2461, 0.2494, 0.5912], ["Ga", "2a", 0, 0, 0.5048]], "relaxed_in": "r²SCAN", "starting_structure": "a calculated one from the Alexandria database"}, "ground_state": {"method": "r²SCAN", "program": "dft", "energy_above_hull_meV_per_atom": 38, "magnetic_order": "none"}, "notes_on_the_results": {"notes": ["The plasma frequency is 5.34 eV along c, 5.17 along b and 2.63 along a, with a root mean square of 4.55. On their own k-mesh, these sums have 1.56 states per eV and atom at the Fermi level.", "The resistivity times λ is 5.88 × 10⁻¹⁶ Ω m² along c, 6.30 along b and 16.3 along a, with a harmonic mean of 7.70."]}, "run_times": {"this_property": ["r²SCAN single point with band energies, 55 runs (16 atoms, 180 k-points): from 29 s (bands at 65 k-points) to 3.5 min (bands at 609 k-points) on 16 vCPUs (Intel Xeon), summing to 2.3 h.", "BoltzTraP2, band interpolation and Boltzmann transport, 5 runs (16 atoms, 22 bands): from 7 s (65 irreducible k-points) to 69 s (2,778 irreducible k-points) on 4 vCPUs (AMD EPYC), summing to 1.9 min.", "BoltzTraP2, band interpolation and Boltzmann transport, 2 runs (16 atoms, 22 bands): 2.9 min (7,515 irreducible k-points) and 14 min (15,834 irreducible k-points) on 32 vCPUs (AMD EPYC).", "Together these used 46 vCPU-hours."]}}